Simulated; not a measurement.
{"formula": "C2H2N10Rb2", "space_group": "P2_1/c", "property": "Bader charges", "method": {"name": "r²SCAN+rVV10, with Bader's analysis of the density", "program": "our DFT code", "known_error": "In our tests on over 100 crystals, our DFT code's and VASP's mean charges of an element differed by 0.01 e in the median, and by about 0.3 e at most, in perchlorates, where our DFT code's match a calculation with all the electrons."}, "notes": ["Sites are numbered by element in the order of the structure's list, and are given only where an element's atoms differ by 0.05 e or more.", "A Bader charge is not an oxidation state: in a salt it's usually smaller, and in an alloy it also counts how the atoms share the space.", "Our own script averages the atoms' charges, and gives any maximum of the density on a bond between two like atoms of a non-metal or metalloid to those atoms.", "The remaining notes are on the crystal's structure and ground state.", "The gap in r²SCAN+rVV10 is typically 20 to 30% too narrow, by our tests."], "structure": {"cell": {"a": 6.319, "b": 20.601, "c": 7.341, "beta": 122.3}, "sites": [["Rb", "4e", 0.0879, 0.0737, 0.3314], ["Rb", "4e", 0.1943, 0.6318, 0.7864], ["C", "4e", 0.4017, 0.2189, 0.1784], ["C", "4e", 0.4719, 0.0729, 0.1253], ["N", "4e", 0.0529, 0.2452, 0.1337], ["N", "4e", 0.1748, 0.2015, 0.6492], ["N", "4e", 0.1924, 0.1933, 0.1521], ["N", "4e", 0.2678, 0.0393, 0.9847], ["N", "4e", 0.2826, 0.5149, 0.593], ["N", "4e", 0.3923, 0.5429, 0.1843], ["N", "4e", 0.3946, 0.6822, 0.287], ["N", "4e", 0.3977, 0.2164, 0.6765], ["N", "4e", 0.4572, 0.6292, 0.4313], ["N", "4e", 0.481, 0.5127, 0.7877], ["H", "4e", 0.2627, 0.7099, 0.2892], ["H", "4e", 0.4125, 0.1421, 0.9139]], "relaxed_in": "r²SCAN+rVV10", "starting_structure": "a measured one from the Crystallography Open Database"}, "values": {"mean_charges_e": {"Rb": 0.88, "C": 1.49, "N": -0.56, "H": 0.44}, "charges_of_unlike_sites_e": {"N1": -0.19, "N2": -0.23, "N3": -0.78, "N4": -0.77, "N5": -0.2, "N6": -0.8, "N7": -0.81, "N8": -0.78, "N9": -0.84, "N10": -0.21}, "mean_basin_volumes_Å3": {"Rb": 26.4, "C": 5.2, "N": 13.2, "H": 3.4}}, "ground_state": {"method": "r²SCAN+rVV10", "program": "our DFT code", "energy_above_hull_meV_per_atom": 183, "magnetic_order": "none"}, "run_times": {"this_property": ["Our DFT code, r²SCAN+rVV10 single point with Bader charges (64 atoms, 60 k-points): 47 s on 16 vCPUs (AMD EPYC)."]}}